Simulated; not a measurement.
{"formula": "Ba2InSn3", "space_group": "Cm", "property": "electric field gradients and quadrupole couplings", "method": {"name": "r²SCAN", "program": "dft", "known_error": "In our tests on 74 crystals, 83 quadrupole couplings of various elements lay typically 10% from the measured ones, and within 25% four times in five, though small ones can be far off."}, "notes": ["The gradients are for atoms at rest. Vzz is the tensor's principal value of largest size. A coupling is the size of eQVzz/h, for the isotope's tabulated quadrupole moment Q (Stone, IAEA, INDC(NDS)-0833, 2021). A site's number counts its element's sites in the structure's order.", "Spin–orbit coupling is left out, which can move the gradients at and beside In and Sn. In our tests it moved some heavy elements' by next to nothing, and Bi's in Bi₂Se₃ by over half."], "caution": "Some of these results are doubtful; see the notes after them.", "structure": {"cell": {"a": 13.691, "b": 4.765, "c": 8.256, "beta": 127.16}, "sites": [["Ba", "2a", 0, 0, 0], ["Ba", "2a", 0.4965, 0, 0.4974], ["In", "2a", 0.203, 0, 0.5353], ["Sn", "2a", 0.2948, 0, 0.9591], ["Sn", "2a", 0.7028, 0, 0.0379], ["Sn", "2a", 0.7894, 0, 0.4592]], "relaxed_in": "r²SCAN", "starting_structure": "a calculated one from the Alexandria database"}, "values": {"sites": {"Ba1": {"Vzz_1e21_V_per_m2": 3.59, "asymmetry": 0.0, "isotope": "137Ba", "quadrupole_coupling_size_MHz": 20.5, "highest_NQR_line_MHz": 10.2}, "Ba2": {"Vzz_1e21_V_per_m2": 3.03, "asymmetry": 0.41, "isotope": "137Ba", "quadrupole_coupling_size_MHz": 17.3, "highest_NQR_line_MHz": 8.89}, "In": {"Vzz_1e21_V_per_m2": 1.86, "asymmetry": 0.74, "Vzz_axis": "at 75° to its shortest bond (to Sn)", "isotope": "115In", "quadrupole_coupling_size_MHz": 34.7, "highest_NQR_line_MHz": 5.52}, "Sn1": {"Vzz_1e21_V_per_m2": 8.09, "asymmetry": 0.99}, "Sn2": {"Vzz_1e21_V_per_m2": -8.49, "asymmetry": 0.21}, "Sn3": {"Vzz_1e21_V_per_m2": 6.78, "asymmetry": 0.27}}}, "ground_state": {"method": "r²SCAN", "program": "dft", "energy_above_hull_meV_per_atom": 25, "magnetic_order": "none"}, "notes_on_the_results": {"notes": ["By Löwdin's projections, In's p orbital along the axis of Vzz holds 0.75 electrons, and the two across it 0.69 each on average. These counts move charge from anions to cations, so they compare only between sites with like neighbours, and to about 0.03 electron. In our tests an imbalance of under 0.2 electron followed the gradient poorly.", "At Ba1, Ba2, Sn1, Sn2 and Sn3, a coarser mesh of k-points may change the gradient by up to a quarter, or by 0.04 × 10²¹ V/m² where it is small.", "Where the asymmetry is near 1, Vzz's sign and axis say little."]}, "run_times": {"this_property": ["r²SCAN single point with electric field gradients, 2 runs (6 atoms): 20 s (864 k-points) and 39 s (1,944 k-points) on 16 vCPUs (AMD EPYC).", "r²SCAN single point (6 atoms, 432 k-points): 43 s on 4 vCPUs (AMD EPYC).", "Together these used 19 vCPU-minutes."]}}